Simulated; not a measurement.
{"formula": "NaTlCa2F8", "space_group": "Pmmm", "property": "band gap", "method": {"name": "HSE06, without phonons or spin–orbit coupling, but for the values that name the coupling", "program": "dft"}, "notes": ["The change that spin–orbit coupling makes to the gap is from HSE06 made self-consistent with it.", "Coordinates of k are in the reciprocal axes of the conventional cell."], "values": {"band_gap_eV": 4.31, "gap_type": "direct", "valence_top_at": "Γ", "conduction_bottom_at": "Γ", "least_direct_gap_eV": 4.31, "band_gap_with_spin_orbit_eV": 4.33, "least_direct_gap_with_spin_orbit_eV": 4.33}, "structure": {"cell": {"a": 3.899, "b": 5.415, "c": 7.623}, "sites": [["Na", "1a", 0, 0, 0], ["Tl", "1c", 0, 0, 0.5], ["Ca", "2t", 0.5, 0.5, 0.236], ["F", "2o", 0.5, 0.256, 0], ["F", "2p", 0.5, 0.2417, 0.5], ["F", "4u", 0, 0.2512, 0.271]], "relaxed_in": "r²SCAN", "starting_structure": "a calculated one from the Alexandria database"}, "ground_state": {"method": "r²SCAN", "program": "dft", "energy_above_hull_meV_per_atom": 26, "band_gap_eV": 2.95, "band_gap_with_spin_orbit_eV": 2.97, "magnetic_order": "none"}, "notes_on_the_results": {"notes": ["The valence bands are as high at the zone-boundary point k = (0, 0, 0.5), to within 0.01 eV."], "on_the_method": {"known_error": "In our tests on ten ionic halides to which it gave 4 to 6 eV, HSE06 was 1.1 to 2.6 eV narrower than the measured band gap."}}, "run_times": {"this_property": ["HSE06 single point (12 atoms, 72 k-points): 21 s on 16 vCPUs (Intel Xeon).", "HSE06 single point with band energies (12 atoms, 45 k-points, bands at 1 k-point): 15 s on 16 vCPUs (Intel Xeon).", "HSE06+SOC single point with band energies (12 atoms, 45 k-points, bands at 1 k-point): 64 s on 16 vCPUs (Intel Xeon).", "Together these used 27 vCPU-minutes."]}}